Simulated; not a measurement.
{"formula": "MgIrF6", "space_group": "R-3", "property": "surface energy and band edges", "of": {"face": "(1 0 -1 1)", "termination": "half a plane of Mg, with F at 0.50 Å beneath it as cut"}, "method": {"name": "r²SCAN on a slab, with HSE06 for the band edges that are marked so", "program": "dft", "known_error": "Magnets with a gap are untested, and on ten faces of other crystals ionisation energies were on average 0.8 eV too low in r²SCAN and 0.4 eV off in HSE06, and up to 1.7 and 1.1 too low."}, "notes": ["The slab was started in the crystal's magnetic order, and no other was tried at the face.", "The band edges are the crystal's own, and leave out the face's states in the gap.", "The moments are sizes, for each element's outermost atoms, however deep those lie. Each is within a sphere whose radius is about 0.4 of its atom's shortest bond, so a change in that bond at the face changes the value by that alone.", "The cut leaves half of one plane on each side, and a face that ends in a whole plane can have very different values.", "The cut breaks 12.5 Mg–F (1.98 Å) bonds per nm², for the two new faces together.", "The slab's atoms weren't shaken in DFT, so any distortion that orders the orbitals at the face may have been missed. In our tests with a U on six faces whose ions have a choice of orbitals, shaking lowered two surface energies, by 12 and 23%.", "The slab is bare and stoichiometric. A learned potential (PET-OMat) chose its cut and starting positions, from which r²SCAN relaxed it, with its middle held. A reconstruction may have been missed.", "The remaining notes are on the crystal's structure and ground state.", "With spin–orbit coupling a gap in r²SCAN is usually too narrow, so it needn't be nearer the real one than the gap without.", "The magnetic orders were compared without spin–orbit coupling, which is strong on Ir, and can change which is lowest.", "r²SCAN can choose the wrong magnetic order, or give one to a crystal that really has none."], "caution": "Some of these results are doubtful; see the notes after them.", "values": {"surface_energy_J_per_m2": 0.72, "ionisation_energy_eV": 7.45, "electron_affinity_eV": 6.97, "ionisation_energy_hse06_eV": 8.84, "electron_affinity_hse06_eV": 6.73, "gap_at_face_eV": 0.15, "filled_surface_states_above_valence_top_eV": 0.33, "tensile_surface_stress_averaged_over_directions_N_per_m": -0.9, "outer_atoms_move_out_from_slab_middle_A": {"Mg": -1.29}, "moment_within_spheres_of_topmost_atoms_μB": {"Ir": 0.46}, "their_moment_within_spheres_in_the_crystal_μB": {"Ir": 0.52}}, "structure": {"cell": {"a": 5.025, "c": 13.673}, "sites": [["Mg", "3a", 0, 0, 0], ["Ir", "3b", 0, 0, 0.5], ["F", "18f", 0.0059, 0.3696, 0.2498]], "relaxed_in": "r²SCAN", "starting_structure": "a calculated one, made by putting other elements into a structure from the Materials Project or the Crystallography Open Database and relaxing it with the learned potential PET-OMat", "slab": {"atoms": 80, "thickness_A": 20.7, "surface_cell": {"a": 5.4, "b": 8.93, "gamma": 94.7}}}, "ground_state": {"method": "r²SCAN", "program": "dft", "energy_above_hull_meV_per_atom": 0, "magnetic_order": "ferromagnetic", "kind_of_order_is_decided_in_this_method": false}, "notes_on_the_results": {"notes": ["Those differ slightly, which adds to the error of any difference between the runs, and can by itself fail a check.", "Relaxing forms new Mg–F bonds of 1.97 Å in place of severed ones.", "It moves Mg atoms by up to 1.4 Å, so the values are of a face that has rearranged, and may no longer end as it was cut.", "The values leave out spin–orbit coupling, which takes the crystal's gap from 0.48 to 0.37 eV, and can move both band edges.", "Another cut of this face, which the learned potential puts about as low or lower, wasn't calculated to the end or failed a check.", "The remaining notes are on the crystal's structure and ground state.", "The magnetic order is undecided, since the lowest states are too close to rank with confidence.", "The gap depends on the order: in r²SCAN and on the same k-points, another state, with opposed spins and no net moment, has a gap that is 0.06 eV wider.", "Without a U, the gap in r²SCAN of a compound with moments on an open d shell can be several times too narrow.", "Spin–orbit coupling takes the ground state's largest spin moment from 0.52 to 0.31 μB."]}, "run_times": {"this_property": ["The learned potential PET-OMat, first guess at the structure, which DFT may not use (8 atoms): 12 s on 4 vCPUs (AMD EPYC).", "The learned potential PET-OMat, screening and relaxations of candidate slabs, 3 runs (at most 96 atoms): from 96 s (1 face) to 11 min (14 faces) on 16 vCPUs (AMD EPYC), summing to 14 min.", "r²SCAN relaxation in a fixed cell, 12 runs (spin-polarised, cell with vacuum): from 37 s (24 atoms, 64 k-points, 4 steps) to 5.2 min (80 atoms, 40 k-points, 4 steps) on 16 vCPUs, summing to 25 min.", "r²SCAN single point, 20 runs (spin-polarised): from 20 s (16 atoms, 216 k-points) to 6.9 min (80 atoms, 77 k-points, cell with vacuum) on 16 vCPUs (AMD EPYC), summing to 39 min.", "r²SCAN single point, 3 runs (spin-polarised): from 22 s (8 atoms, 288 k-points) to 31 s (24 atoms, 16 k-points, cell with vacuum) on 4 vCPUs (AMD EPYC), summing to 79 s.", "r²SCAN single point with band energies, 3 runs (spin-polarised, cell with vacuum): from 3.5 min (40 atoms, 110 k-points, bands at 38 k-points) to 7.7 min (80 atoms, 77 k-points, bands at 29 k-points) on 16 vCPUs (AMD EPYC), summing to 15 min.", "r²SCAN single point with band energies, 2 runs (8 atoms, bands at 1 k-point, spin-polarised): 6 s (4×4×4 k-mesh) and 10 s (6×6×6 k-mesh) on 4 vCPUs (AMD EPYC).", "HSE06 single point with band energies (8 atoms, 4×4×4 k-mesh, bands at 2 k-points, spin-polarised): 20 s on 16 vCPUs (AMD EPYC).", "HSE06 single point, 4 runs (spin-polarised, cell with vacuum): from 3.0 min (24 atoms, 16 k-points) to 9.7 min (48 atoms, 12 k-points) on 16 vCPUs (AMD EPYC), summing to 20 min.", "r²SCAN single point (40 atoms, 36 k-points, spin-polarised, cell with vacuum): 10 min on 16 vCPUs (AMD EPYC).", "r²SCAN relaxation in a fixed cell (24 atoms, 25 k-points, spin-polarised, cell with vacuum, 6 steps): 4.8 min on 16 vCPUs (AMD EPYC).", "Together these used 35 vCPU-hours.", "These runs were for 5 cuts of its faces together."]}}